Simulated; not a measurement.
{"material": "amorphous P₀.₈Ta₀.₂O₂.₅ on 4H-SiC", "family": "amorphous insulators on GaN and silicon carbide", "design": {"channel": "4H-SiC", "host": "P", "guest": "Ta", "share": 0.2, "nitrogen": 0}, "what": "one periodic stack of amorphous P₀.₈Ta₀.₂O₂.₅ and 4H-SiC(0001), with two interfaces", "formula": "Ta6C120H24O87P24Si120", "method": "Quenched from the melt with the learned potential PET-MAD, and partly relaxed in r²SCAN with the channel's inner planes held. The barriers use this stack's line-up, HSE06 edges for the channel, and dielectric-dependent PBE0 edges for the vibrating glass. The channel is two mirrored halves, whose backs are capped with hydrogen and face each other across a gap.", "check_against_measurements": {"summary": "Barriers for holes were compared with 18 photoemission values from three groups, mostly of simple oxides on GaN. A change of insulator within one group's values was 0.63 eV off, against 1.03 eV for predicting no change, but among the metal oxides alone it was hardly better than predicting no change. Barriers for electrons failed the same check (1.6 eV off, no better than no change), and oxynitrides, the interface's own dipole and the other properties are unchecked.", "properties": {"barrier for holes": {"bar": "missed, with an error in a change of 0.63 eV, where 0.5 was allowed and predicting no change gives 1.03", "least_change_taken_as_resolved": "0.65 eV"}}, "failed": {"barrier for electrons": "an error in a change of 1.63 eV, against a bar of 0.50 and 1.60 for predicting no change"}}, "known_limit": "Against 12 measured cases on GaN and SiC, ten of this method's conduction edges were within about 0.8 eV, as often high as low. MgO's was about 3 eV too low, and that of an oxide of Al and Ti 1.5 eV too high. So a change in the barrier for electrons between insulators was no better than predicting none.", "caveats": ["By our own rule, a cell is partly crystallised if its cations' strongest Bragg peak is over half a perfect crystal's. Glassy ones have 0.15 to 0.4 of it, and some lie between.", "The hybrid's gaps of these glasses can miss those of real films by about 2 eV either way. Silica's is 9.9 eV against a measured 8.9 (Afanas'ev and Stesmans, 2000), and MgO's barriers on GaN are 2.3 eV for holes and 0.1 for electrons, against a measured 1.2 and 2.8 (Supardan and colleagues, 2019)."], "quench_ps": 13.8, "partly_crystallised": false, "strongest_bragg_peak_of_the_cations": 0.282, "barriers_ev": {"electrons": 3.246, "holes": 0.981}, "r2scan_gap_at_one_k_point_ev": 1.865, "largest_force_left_ev_angstrom": 0.091, "structure_from_learned_potential": {"lattice_angstrom": [[9.228, 5.328, 0.0], [-9.228, 5.328, 0.0], [0.0, 0.0, 47.148]], "sites_fractional": [["Si", 0.0047, 0.5069, 0.581], ["Si", 0.1689, 0.8361, 0.5788], ["Si", 0.9998, 0.0006, 0.5809], ["Si", 0.1685, 0.3385, 0.5832], ["Si", 0.3326, 0.6699, 0.5804], ["Si", 0.3409, 0.1744, 0.5828], ["Si", 0.5056, 0.4987, 0.5817], ["Si", 0.6728, 0.8348, 0.581], ["Si", 0.5065, 0.0061, 0.5806], ["Si", 0.6677, 0.3297, 0.5806], ["Si", 0.8349, 0.6727, 0.5809], ["Si", 0.8317, 0.1678, 0.5794], ["C", 0.1682, 0.669, 0.5661], ["C", 0.3368, 0.0038, 0.5687], ["C", 0.1686, 0.1699, 0.57], ["C", 0.3368, 0.503, 0.5693], ["C", 0.5033, 0.8352, 0.5693], ["C", 0.5046, 0.3347, 0.5671], ["C", 0.6678, 0.6675, 0.5674], ["C", 0.8355, 0.0026, 0.5672], ["C", 0.6683, 0.1681, 0.5655], ["C", 0.8349, 0.5029, 0.5697], ["C", 0.0024, 0.8361, 0.5671], ["C", 0.0016, 0.3374, 0.5689], ["Si", 0.1666, 0.6666, 0.5268], ["Si", 0.3343, 0.0014, 0.528], ["Si", 0.1671, 0.1676, 0.5287], ["Si", 0.3339, 0.5003, 0.5284], ["Si", 0.5008, 0.8336, 0.5281], ["Si", 0.5008, 0.3333, 0.5277], ["Si", 0.6666, 0.6664, 0.5277], ["Si", 0.8336, 0.0003, 0.5274], ["Si", 0.6664, 0.1668, 0.5267], ["Si", 0.8333, 0.5005, 0.5282], ["Si", 0.0002, 0.8338, 0.5273], ["Si", 0.0006, 0.3343, 0.5281], ["C", 0.1667, 0.5, 0.5146], ["C", 0.3333, 0.8333, 0.5146], ["C", 0.1667, 1.0, 0.5146], ["C", 0.3333, 0.3333, 0.5146], ["C", 0.5, 0.6667, 0.5146], ["C", 0.5, 0.1667, 0.5146], ["C", 0.6667, 0.5, 0.5146], ["C", 0.8333, 0.8333, 0.5146], ["C", 0.6667, 1.0, 0.5146], ["C", 0.8333, 0.3333, 0.5146], ["C", 0.0, 0.6667, 0.5146], ["C", 0.0, 0.1667, 0.5146], ["Si", 0.1667, 0.5, 0.4744], ["Si", 0.3333, 0.8333, 0.4744], ["Si", 0.1667, 1.0, 0.4744], ["Si", 0.3333, 0.3333, 0.4744], ["Si", 0.5, 0.6667, 0.4744], ["Si", 0.5, 0.1667, 0.4744], ["Si", 0.6667, 0.5, 0.4744], ["Si", 0.8333, 0.8333, 0.4744], ["Si", 0.6667, 1.0, 0.4744], ["Si", 0.8333, 0.3333, 0.4744], ["Si", 0.0, 0.6667, 0.4744], ["Si", 0.0, 0.1667, 0.4744], ["C", 0.1667, 0.6667, 0.461], ["C", 0.3333, 0.0, 0.461], ["C", 0.1667, 0.1667, 0.461], ["C", 0.3333, 0.5, 0.461], ["C", 0.5, 0.8333, 0.461], ["C", 0.5, 0.3333, 0.461], ["C", 0.6667, 0.6667, 0.461], ["C", 0.8333, 0.0, 0.461], ["C", 0.6667, 0.1667, 0.461], ["C", 0.8333, 0.5, 0.461], ["C", 0.0, 0.8333, 0.461], ["C", 0.0, 0.3333, 0.461], ["Si", 0.1667, 0.6667, 0.421], ["Si", 0.3333, 0.0, 0.421], ["Si", 0.1667, 0.1667, 0.421], ["Si", 0.3333, 0.5, 0.421], ["Si", 0.5, 0.8333, 0.421], ["Si", 0.5, 0.3333, 0.421], ["Si", 0.6667, 0.6667, 0.421], ["Si", 0.8333, 0.0, 0.421], ["Si", 0.6667, 0.1667, 0.421], ["Si", 0.8333, 0.5, 0.421], ["Si", 0.0, 0.8333, 0.421], ["Si", 0.0, 0.3333, 0.421], ["C", 1.0, 0.5, 0.4078], ["C", 0.1667, 0.8333, 0.4078], ["C", 0.0, 0.0, 0.4078], ["C", 0.1667, 0.3333, 0.4078], ["C", 0.3333, 0.6667, 0.4078], ["C", 0.3333, 0.1667, 0.4078], ["C", 0.5, 0.5, 0.4078], ["C", 0.6667, 0.8333, 0.4078], ["C", 0.5, 1.0, 0.4078], ["C", 0.6667, 0.3333, 0.4078], ["C", 0.8333, 0.6667, 0.4078], ["C", 0.8333, 0.1667, 0.4078], ["Si", 1.0, 0.5, 0.3676], ["Si", 0.1667, 0.8333, 0.3676], ["Si", 0.0, 0.0, 0.3676], ["Si", 0.1667, 0.3333, 0.3676], ["Si", 0.3333, 0.6667, 0.3676], ["Si", 0.3333, 0.1667, 0.3676], ["Si", 0.5, 0.5, 0.3676], ["Si", 0.6667, 0.8333, 0.3676], ["Si", 0.5, 1.0, 0.3676], ["Si", 0.6667, 0.3333, 0.3676], ["Si", 0.8333, 0.6667, 0.3676], ["Si", 0.8333, 0.1667, 0.3676], ["C", 0.1667, 0.6667, 0.3542], ["C", 0.3333, 0.0, 0.3542], ["C", 0.1667, 0.1667, 0.3542], ["C", 0.3333, 0.5, 0.3542], ["C", 0.5, 0.8333, 0.3542], ["C", 0.5, 0.3333, 0.3542], ["C", 0.6667, 0.6667, 0.3542], ["C", 0.8333, 0.0, 0.3542], ["C", 0.6667, 0.1667, 0.3542], ["C", 0.8333, 0.5, 0.3542], ["C", 0.0, 0.8333, 0.3542], ["C", 0.0, 0.3333, 0.3542], ["H", 0.1667, 0.6667, 0.3316], ["H", 0.3333, 0.0, 0.3316], ["H", 0.1667, 0.1667, 0.3316], ["H", 0.3333, 0.5, 0.3316], ["H", 0.5, 0.8333, 0.3316], ["H", 0.5, 0.3333, 0.3316], ["H", 0.6667, 0.6667, 0.3316], ["H", 0.8333, 0.0, 0.3316], ["H", 0.6667, 0.1667, 0.3316], ["H", 0.8333, 0.5, 0.3316], ["H", 0.0, 0.8333, 0.3316], ["H", 0.0, 0.3333, 0.3316], ["Si", 0.9983, 0.4977, 0.0003], ["Si", 0.17, 0.8324, 0.0009], ["Si", 0.9995, 0.006, 0.9992], ["Si", 0.1662, 0.3367, 0.0006], ["Si", 0.3298, 0.6633, 0.9988], ["Si", 0.3302, 0.1565, 0.9993], ["Si", 0.5027, 0.5025, 0.0003], ["Si", 0.6658, 0.828, 0.0005], ["Si", 0.5063, 0.0024, 0.0016], ["Si", 0.6663, 0.3277, 0.0001], ["Si", 0.8289, 0.6659, 0.0001], ["Si", 0.8305, 0.1672, 0.0019], ["C", 0.1654, 0.6648, 0.0134], ["C", 0.3358, 0.9975, 0.0142], ["C", 0.1682, 0.1677, 0.0122], ["C", 0.3351, 0.5008, 0.0132], ["C", 0.4987, 0.8303, 0.0122], ["C", 0.4975, 0.3296, 0.0111], ["C", 0.6665, 0.6653, 0.0151], ["C", 0.8315, 0.9986, 0.0129], ["C", 0.6671, 0.167, 0.0158], ["C", 0.8313, 0.4992, 0.0124], ["C", 0.0004, 0.8356, 0.0113], ["C", 0.9984, 0.332, 0.0142], ["Si", 0.1667, 0.6663, 0.0535], ["Si", 0.334, 0.9997, 0.0539], ["Si", 0.1671, 0.1669, 0.0531], ["Si", 0.3339, 0.5006, 0.0533], ["Si", 0.4994, 0.8323, 0.0531], ["Si", 0.4993, 0.3324, 0.0528], ["Si", 0.6665, 0.6664, 0.0542], ["Si", 0.833, 0.9995, 0.0534], ["Si", 0.6668, 0.167, 0.0546], ["Si", 0.8328, 0.4997, 0.0531], ["Si", 0.9998, 0.8339, 0.0529], ["Si", 0.9996, 0.3333, 0.0538], ["C", 0.1667, 0.5, 0.0666], ["C", 0.3333, 0.8333, 0.0666], ["C", 0.1667, 1.0, 0.0666], ["C", 0.3333, 0.3333, 0.0666], ["C", 0.5, 0.6667, 0.0666], ["C", 0.5, 0.1667, 0.0666], ["C", 0.6667, 0.5, 0.0666], ["C", 0.8333, 0.8333, 0.0666], ["C", 0.6667, 1.0, 0.0666], ["C", 0.8333, 0.3333, 0.0666], ["C", 0.0, 0.6667, 0.0666], ["C", 0.0, 0.1667, 0.0666], ["Si", 0.1667, 0.5, 0.1068], ["Si", 0.3333, 0.8333, 0.1068], ["Si", 0.1667, 1.0, 0.1068], ["Si", 0.3333, 0.3333, 0.1068], ["Si", 0.5, 0.6667, 0.1068], ["Si", 0.5, 0.1667, 0.1068], ["Si", 0.6667, 0.5, 0.1068], ["Si", 0.8333, 0.8333, 0.1068], ["Si", 0.6667, 1.0, 0.1068], ["Si", 0.8333, 0.3333, 0.1068], ["Si", 0.0, 0.6667, 0.1068], ["Si", 0.0, 0.1667, 0.1068], ["C", 0.1667, 0.6667, 0.1202], ["C", 0.3333, 0.0, 0.1202], ["C", 0.1667, 0.1667, 0.1202], ["C", 0.3333, 0.5, 0.1202], ["C", 0.5, 0.8333, 0.1202], ["C", 0.5, 0.3333, 0.1202], ["C", 0.6667, 0.6667, 0.1202], ["C", 0.8333, 0.0, 0.1202], ["C", 0.6667, 0.1667, 0.1202], ["C", 0.8333, 0.5, 0.1202], ["C", 0.0, 0.8333, 0.1202], ["C", 0.0, 0.3333, 0.1202], ["Si", 0.1667, 0.6667, 0.1602], ["Si", 0.3333, 0.0, 0.1602], ["Si", 0.1667, 0.1667, 0.1602], ["Si", 0.3333, 0.5, 0.1602], ["Si", 0.5, 0.8333, 0.1602], ["Si", 0.5, 0.3333, 0.1602], ["Si", 0.6667, 0.6667, 0.1602], ["Si", 0.8333, 0.0, 0.1602], ["Si", 0.6667, 0.1667, 0.1602], ["Si", 0.8333, 0.5, 0.1602], ["Si", 0.0, 0.8333, 0.1602], ["Si", 0.0, 0.3333, 0.1602], ["C", 1.0, 0.5, 0.1734], ["C", 0.1667, 0.8333, 0.1734], ["C", 0.0, 0.0, 0.1734], ["C", 0.1667, 0.3333, 0.1734], ["C", 0.3333, 0.6667, 0.1734], ["C", 0.3333, 0.1667, 0.1734], ["C", 0.5, 0.5, 0.1734], ["C", 0.6667, 0.8333, 0.1734], ["C", 0.5, 1.0, 0.1734], ["C", 0.6667, 0.3333, 0.1734], ["C", 0.8333, 0.6667, 0.1734], ["C", 0.8333, 0.1667, 0.1734], ["Si", 1.0, 0.5, 0.2136], ["Si", 0.1667, 0.8333, 0.2136], ["Si", 0.0, 0.0, 0.2136], ["Si", 0.1667, 0.3333, 0.2136], ["Si", 0.3333, 0.6667, 0.2136], ["Si", 0.3333, 0.1667, 0.2136], ["Si", 0.5, 0.5, 0.2136], ["Si", 0.6667, 0.8333, 0.2136], ["Si", 0.5, 1.0, 0.2136], ["Si", 0.6667, 0.3333, 0.2136], ["Si", 0.8333, 0.6667, 0.2136], ["Si", 0.8333, 0.1667, 0.2136], ["C", 0.1667, 0.6667, 0.227], ["C", 0.3333, 0.0, 0.227], ["C", 0.1667, 0.1667, 0.227], ["C", 0.3333, 0.5, 0.227], ["C", 0.5, 0.8333, 0.227], ["C", 0.5, 0.3333, 0.227], ["C", 0.6667, 0.6667, 0.227], ["C", 0.8333, 0.0, 0.227], ["C", 0.6667, 0.1667, 0.227], ["C", 0.8333, 0.5, 0.227], ["C", 0.0, 0.8333, 0.227], ["C", 0.0, 0.3333, 0.227], ["H", 0.1667, 0.6667, 0.2497], ["H", 0.3333, 0.0, 0.2497], ["H", 0.1667, 0.1667, 0.2497], ["H", 0.3333, 0.5, 0.2497], ["H", 0.5, 0.8333, 0.2497], ["H", 0.5, 0.3333, 0.2497], ["H", 0.6667, 0.6667, 0.2497], ["H", 0.8333, 0.0, 0.2497], ["H", 0.6667, 0.1667, 0.2497], ["H", 0.8333, 0.5, 0.2497], ["H", 0.0, 0.8333, 0.2497], ["H", 0.0, 0.3333, 0.2497], ["O", 0.17, 0.3619, 0.617], ["O", 0.3651, 0.1977, 0.6162], ["O", 0.0399, 0.5081, 0.87], ["P", 0.1241, 0.8274, 0.7659], ["O", 0.0054, 0.3143, 0.9166], ["Ta", 0.1082, 0.3268, 0.7521], ["O", 0.1084, 0.9524, 0.9307], ["O", 0.6781, 0.1564, 0.9216], ["P", 0.6715, 0.1623, 0.952], ["O", 0.9761, 0.372, 0.7478], ["O", 0.8562, 0.1432, 0.8763], ["O", 0.2509, 0.5464, 0.9032], ["P", 0.6655, 0.6665, 0.9509], ["O", 0.899, 0.6859, 0.8694], ["P", 0.8372, 0.8369, 0.6302], ["O", 0.7202, 0.8992, 0.7291], ["P", 0.9901, 0.2014, 0.8959], ["O", 0.3545, 0.978, 0.9231], ["P", 0.2329, 0.275, 0.8506], ["O", 0.5118, 0.7777, 0.7631], ["Ta", 0.3335, 0.7025, 0.7406], ["O", 0.9421, 0.8927, 0.7193], ["O", 0.3661, 0.2735, 0.8658], ["O", 0.673, 0.3015, 0.6152], ["O", 0.5155, 0.153, 0.8685], ["O", 0.3069, 0.6441, 0.9642], ["O", 0.4349, 0.1994, 0.8193], ["P", 0.1017, 0.9421, 0.7119], ["O", 0.7019, 0.8361, 0.6154], ["O", 0.8084, 0.1675, 0.9673], ["O", 0.2631, 0.5259, 0.7587], ["O", 0.1814, 0.7113, 0.659], ["O", 0.3025, 0.6816, 0.6152], ["Ta", 0.1508, 0.4973, 0.9417], ["P", 0.2836, 0.2485, 0.7207], ["P", 0.6029, 0.9296, 0.7475], ["O", 0.0937, 0.6255, 0.919], ["O", 0.4847, 0.906, 0.7258], ["O", 0.6669, 0.8032, 0.9658], ["P", 0.0775, 0.0806, 0.9354], ["O", 0.6822, 0.1623, 0.6598], ["O", 0.3134, 0.1111, 0.9651], ["O", 0.8394, 0.3057, 0.8404], ["O", 0.5245, 0.9258, 0.8862], ["O", 0.4738, 0.5173, 0.6689], ["P", 0.4051, 0.6121, 0.6749], ["P", 0.2436, 0.7824, 0.842], ["O", 0.2372, 0.502, 0.6628], ["P", 0.8154, 0.1553, 0.8433], ["O", 0.1872, 0.0984, 0.7014], ["Ta", 0.4518, 0.3467, 0.6478], ["O", 0.6874, 0.0583, 0.7647], ["O", 0.438, 0.3149, 0.7091], ["P", 0.1689, 0.6845, 0.6275], ["P", 0.5397, 0.2565, 0.6916], ["O", 0.8862, 0.0946, 0.8253], ["O", 0.3866, 0.6239, 0.7072], ["P", 0.1549, 0.6051, 0.8909], ["O", 0.9075, 0.6042, 0.8228], ["O", 0.6491, 0.0495, 0.841], ["P", 0.6748, 0.1628, 0.6294], ["O", 0.247, 0.7525, 0.8754], ["O", 0.1521, 0.1274, 0.8353], ["O", 0.25, 0.2754, 0.657], ["O", 0.9684, 0.1288, 0.7323], ["P", 0.1514, 0.3407, 0.6515], ["O", 0.39, 0.9304, 0.8402], ["O", 0.179, 0.6874, 0.7117], ["O", 0.6288, 0.4017, 0.8502], ["O", 0.6051, 0.2074, 0.7123], ["O", 0.802, 0.666, 0.9654], ["O", 0.1263, 0.2481, 0.8779], ["O", 0.5357, 0.0297, 0.615], ["O", 0.1658, 0.8166, 0.6142], ["O", 0.0981, 0.8437, 0.6877], ["P", 0.4873, 0.2583, 0.8474], ["O", 0.1588, 0.3594, 0.967], ["O", 0.6657, 0.2973, 0.9656], ["O", 0.1852, 0.9337, 0.7371], ["O", 0.9773, 0.7097, 0.7609], ["O", 0.5373, 0.0263, 0.9672], ["O", 0.2045, 0.2218, 0.9307], ["O", 0.6223, 0.3939, 0.6717], ["O", 0.9736, 0.9732, 0.6154], ["O", 0.1905, 0.8413, 0.966], ["O", 0.8391, 0.7014, 0.6155], ["O", 0.0752, 0.2083, 0.7863], ["O", 0.1288, 0.8357, 0.8414], ["O", 0.7877, 0.4274, 0.8982], ["P", 0.2564, 0.9726, 0.9446], ["Ta", 0.8311, 0.4713, 0.8631], ["O", 0.2269, 0.6723, 0.8222], ["O", 0.9551, 0.0571, 0.9128], ["O", 0.5171, 0.4836, 0.6155], ["O", 0.2473, 0.7914, 0.7669], ["O", 0.2137, 0.3392, 0.7137], ["P", 0.0808, 0.681, 0.6882], ["P", 0.8788, 0.973, 0.7392], ["P", 0.5179, 0.0085, 0.8627], ["O", 0.8075, 0.1637, 0.6137], ["O", 0.9951, 0.0358, 0.9645], ["O", 0.9342, 0.5668, 0.6832], ["O", 0.6663, 0.6696, 0.9204], ["O", 0.2641, 0.4066, 0.8359], ["O", 0.2639, 0.2124, 0.7512], ["P", 0.9534, 0.7414, 0.839], ["O", 0.1373, 0.9458, 0.7878], ["O", 0.9149, 0.8517, 0.8278], ["O", 0.0321, 0.5441, 0.6166], ["O", 0.0006, 0.2598, 0.6597], ["Ta", 0.0243, 0.0337, 0.803], ["O", 0.47, 0.7503, 0.6599], ["O", 0.8903, 0.9359, 0.77], ["O", 0.0052, 0.4965, 0.966], ["O", 0.8416, 0.8381, 0.6607], ["O", 0.4229, 0.1646, 0.6683], ["O", 0.5291, 0.5305, 0.9656]]}, "structure_after_r2scan": {"lattice_angstrom": [[9.228, 5.328, 0.0], [-9.228, 5.328, 0.0], [0.0, 0.0, 47.148]], "sites_fractional": [["Si", 0.0026, 0.5063, 0.5809], ["Si", 0.167, 0.8362, 0.5788], ["Si", 0.9979, 0.0006, 0.5809], ["Si", 0.1659, 0.3375, 0.5828], ["Si", 0.3305, 0.6696, 0.5806], ["Si", 0.3378, 0.174, 0.5827], ["Si", 0.503, 0.4982, 0.582], ["Si", 0.6702, 0.8346, 0.5809], ["Si", 0.504, 0.0056, 0.5807], ["Si", 0.6653, 0.3298, 0.5808], ["Si", 0.8329, 0.6725, 0.5812], ["Si", 0.8292, 0.1675, 0.5797], ["C", 0.1664, 0.6689, 0.566], ["C", 0.3348, 0.0037, 0.5686], ["C", 0.1662, 0.1694, 0.5697], ["C", 0.3347, 0.5028, 0.5694], ["C", 0.5011, 0.8349, 0.5693], ["C", 0.5027, 0.3347, 0.5671], ["C", 0.6657, 0.6671, 0.5675], ["C", 0.8336, 0.0029, 0.5673], ["C", 0.6664, 0.168, 0.5656], ["C", 0.8331, 0.5029, 0.5698], ["C", 0.0007, 0.8359, 0.5672], ["C", 0.9993, 0.3366, 0.5689], ["Si", 0.1664, 0.6665, 0.527], ["Si", 0.334, 0.0014, 0.5281], ["Si", 0.1665, 0.1672, 0.5287], ["Si", 0.3338, 0.5004, 0.5285], ["Si", 0.5004, 0.8334, 0.5282], ["Si", 0.5006, 0.3333, 0.5279], ["Si", 0.6662, 0.6662, 0.5279], ["Si", 0.8333, 0.0005, 0.5276], ["Si", 0.6661, 0.1668, 0.5269], ["Si", 0.8329, 0.5005, 0.5284], ["Si", 0.9999, 0.8338, 0.5275], ["Si", 1.0, 0.334, 0.5282], ["C", 0.1667, 0.5, 0.5146], ["C", 0.3333, 0.8333, 0.5146], ["C", 0.1667, 1.0, 0.5146], ["C", 0.3333, 0.3333, 0.5146], ["C", 0.5, 0.6667, 0.5146], ["C", 0.5, 0.1667, 0.5146], ["C", 0.6667, 0.5, 0.5146], ["C", 0.8333, 0.8333, 0.5146], ["C", 0.6667, 1.0, 0.5146], ["C", 0.8333, 0.3333, 0.5146], ["C", 0.0, 0.6667, 0.5146], ["C", 0.0, 0.1667, 0.5146], ["Si", 0.1667, 0.5, 0.4744], ["Si", 0.3333, 0.8333, 0.4744], ["Si", 0.1667, 1.0, 0.4744], ["Si", 0.3333, 0.3333, 0.4744], ["Si", 0.5, 0.6667, 0.4744], ["Si", 0.5, 0.1667, 0.4744], ["Si", 0.6667, 0.5, 0.4744], ["Si", 0.8333, 0.8333, 0.4744], ["Si", 0.6667, 1.0, 0.4744], ["Si", 0.8333, 0.3333, 0.4744], ["Si", 0.0, 0.6667, 0.4744], ["Si", 0.0, 0.1667, 0.4744], ["C", 0.1667, 0.6667, 0.461], ["C", 0.3333, 0.0, 0.461], ["C", 0.1667, 0.1667, 0.461], ["C", 0.3333, 0.5, 0.461], ["C", 0.5, 0.8333, 0.461], ["C", 0.5, 0.3333, 0.461], ["C", 0.6667, 0.6667, 0.461], ["C", 0.8333, 0.0, 0.461], ["C", 0.6667, 0.1667, 0.461], ["C", 0.8333, 0.5, 0.461], ["C", 0.0, 0.8333, 0.461], ["C", 0.0, 0.3333, 0.461], ["Si", 0.1667, 0.6667, 0.421], ["Si", 0.3333, 0.0, 0.421], ["Si", 0.1667, 0.1667, 0.421], ["Si", 0.3333, 0.5, 0.421], ["Si", 0.5, 0.8333, 0.421], ["Si", 0.5, 0.3333, 0.421], ["Si", 0.6667, 0.6667, 0.421], ["Si", 0.8333, 0.0, 0.421], ["Si", 0.6667, 0.1667, 0.421], ["Si", 0.8333, 0.5, 0.421], ["Si", 0.0, 0.8333, 0.421], ["Si", 0.0, 0.3333, 0.421], ["C", 1.0, 0.5, 0.4078], ["C", 0.1667, 0.8333, 0.4078], ["C", 0.0, 0.0, 0.4078], ["C", 0.1667, 0.3333, 0.4078], ["C", 0.3333, 0.6667, 0.4078], ["C", 0.3333, 0.1667, 0.4078], ["C", 0.5, 0.5, 0.4078], ["C", 0.6667, 0.8333, 0.4078], ["C", 0.5, 1.0, 0.4078], ["C", 0.6667, 0.3333, 0.4078], ["C", 0.8333, 0.6667, 0.4078], ["C", 0.8333, 0.1667, 0.4078], ["Si", 1.0, 0.5, 0.3676], ["Si", 0.1667, 0.8333, 0.3676], ["Si", 0.0, 0.0, 0.3676], ["Si", 0.1667, 0.3333, 0.3676], ["Si", 0.3333, 0.6667, 0.3676], ["Si", 0.3333, 0.1667, 0.3676], ["Si", 0.5, 0.5, 0.3676], ["Si", 0.6667, 0.8333, 0.3676], ["Si", 0.5, 1.0, 0.3676], ["Si", 0.6667, 0.3333, 0.3676], ["Si", 0.8333, 0.6667, 0.3676], ["Si", 0.8333, 0.1667, 0.3676], ["C", 0.1667, 0.6667, 0.3542], ["C", 0.3333, 0.0, 0.3542], ["C", 0.1667, 0.1667, 0.3542], ["C", 0.3333, 0.5, 0.3542], ["C", 0.5, 0.8333, 0.3542], ["C", 0.5, 0.3333, 0.3542], ["C", 0.6667, 0.6667, 0.3542], ["C", 0.8333, 0.0, 0.3542], ["C", 0.6667, 0.1667, 0.3542], ["C", 0.8333, 0.5, 0.3542], ["C", 0.0, 0.8333, 0.3542], ["C", 0.0, 0.3333, 0.3542], ["H", 0.1667, 0.6667, 0.3316], ["H", 0.3333, 0.0, 0.3316], ["H", 0.1667, 0.1667, 0.3316], ["H", 0.3333, 0.5, 0.3316], ["H", 0.5, 0.8333, 0.3316], ["H", 0.5, 0.3333, 0.3316], ["H", 0.6667, 0.6667, 0.3316], ["H", 0.8333, 0.0, 0.3316], ["H", 0.6667, 0.1667, 0.3316], ["H", 0.8333, 0.5, 0.3316], ["H", 0.0, 0.8333, 0.3316], ["H", 0.0, 0.3333, 0.3316], ["Si", 0.9985, 0.4964, 1.0], ["Si", 0.1699, 0.8307, 0.0008], ["Si", 0.9985, 0.0036, 0.9995], ["Si", 0.1654, 0.3344, 0.0006], ["Si", 0.3291, 0.6611, 0.9987], ["Si", 0.3291, 0.1547, 0.9994], ["Si", 0.502, 0.5009, 0.0003], ["Si", 0.6652, 0.8268, 0.0005], ["Si", 0.5053, 0.0008, 0.0015], ["Si", 0.6657, 0.3263, 0.9999], ["Si", 0.8287, 0.6645, 0.0], ["Si", 0.83, 0.1655, 0.0017], ["C", 0.1651, 0.6634, 0.0134], ["C", 0.3353, 0.9961, 0.0143], ["C", 0.1675, 0.166, 0.0124], ["C", 0.3347, 0.499, 0.0132], ["C", 0.498, 0.8289, 0.0121], ["C", 0.497, 0.3282, 0.0111], ["C", 0.6662, 0.6641, 0.0152], ["C", 0.8308, 0.9973, 0.013], ["C", 0.6666, 0.1657, 0.0158], ["C", 0.8312, 0.4979, 0.0122], ["C", 0.0003, 0.8338, 0.0114], ["C", 0.9977, 0.3304, 0.0142], ["Si", 0.1666, 0.666, 0.0533], ["Si", 0.334, 0.9994, 0.0538], ["Si", 0.167, 0.1667, 0.053], ["Si", 0.3338, 0.5002, 0.0532], ["Si", 0.4991, 0.8319, 0.053], ["Si", 0.4991, 0.3321, 0.0527], ["Si", 0.6664, 0.6662, 0.054], ["Si", 0.8328, 0.9993, 0.0533], ["Si", 0.6667, 0.1668, 0.0544], ["Si", 0.8328, 0.4994, 0.0529], ["Si", 0.9998, 0.8335, 0.0528], ["Si", 0.9994, 0.3329, 0.0536], ["C", 0.1667, 0.5, 0.0666], ["C", 0.3333, 0.8333, 0.0666], ["C", 0.1667, 1.0, 0.0666], ["C", 0.3333, 0.3333, 0.0666], ["C", 0.5, 0.6667, 0.0666], ["C", 0.5, 0.1667, 0.0666], ["C", 0.6667, 0.5, 0.0666], ["C", 0.8333, 0.8333, 0.0666], ["C", 0.6667, 1.0, 0.0666], ["C", 0.8333, 0.3333, 0.0666], ["C", 0.0, 0.6667, 0.0666], ["C", 0.0, 0.1667, 0.0666], ["Si", 0.1667, 0.5, 0.1068], ["Si", 0.3333, 0.8333, 0.1068], ["Si", 0.1667, 1.0, 0.1068], ["Si", 0.3333, 0.3333, 0.1068], ["Si", 0.5, 0.6667, 0.1068], ["Si", 0.5, 0.1667, 0.1068], ["Si", 0.6667, 0.5, 0.1068], ["Si", 0.8333, 0.8333, 0.1068], ["Si", 0.6667, 1.0, 0.1068], ["Si", 0.8333, 0.3333, 0.1068], ["Si", 0.0, 0.6667, 0.1068], ["Si", 0.0, 0.1667, 0.1068], ["C", 0.1667, 0.6667, 0.1202], ["C", 0.3333, 0.0, 0.1202], ["C", 0.1667, 0.1667, 0.1202], ["C", 0.3333, 0.5, 0.1202], ["C", 0.5, 0.8333, 0.1202], ["C", 0.5, 0.3333, 0.1202], ["C", 0.6667, 0.6667, 0.1202], ["C", 0.8333, 0.0, 0.1202], ["C", 0.6667, 0.1667, 0.1202], ["C", 0.8333, 0.5, 0.1202], ["C", 0.0, 0.8333, 0.1202], ["C", 0.0, 0.3333, 0.1202], ["Si", 0.1667, 0.6667, 0.1602], ["Si", 0.3333, 0.0, 0.1602], ["Si", 0.1667, 0.1667, 0.1602], ["Si", 0.3333, 0.5, 0.1602], ["Si", 0.5, 0.8333, 0.1602], ["Si", 0.5, 0.3333, 0.1602], ["Si", 0.6667, 0.6667, 0.1602], ["Si", 0.8333, 0.0, 0.1602], ["Si", 0.6667, 0.1667, 0.1602], ["Si", 0.8333, 0.5, 0.1602], ["Si", 0.0, 0.8333, 0.1602], ["Si", 0.0, 0.3333, 0.1602], ["C", 1.0, 0.5, 0.1734], ["C", 0.1667, 0.8333, 0.1734], ["C", 0.0, 0.0, 0.1734], ["C", 0.1667, 0.3333, 0.1734], ["C", 0.3333, 0.6667, 0.1734], ["C", 0.3333, 0.1667, 0.1734], ["C", 0.5, 0.5, 0.1734], ["C", 0.6667, 0.8333, 0.1734], ["C", 0.5, 1.0, 0.1734], ["C", 0.6667, 0.3333, 0.1734], ["C", 0.8333, 0.6667, 0.1734], ["C", 0.8333, 0.1667, 0.1734], ["Si", 1.0, 0.5, 0.2136], ["Si", 0.1667, 0.8333, 0.2136], ["Si", 0.0, 0.0, 0.2136], ["Si", 0.1667, 0.3333, 0.2136], ["Si", 0.3333, 0.6667, 0.2136], ["Si", 0.3333, 0.1667, 0.2136], ["Si", 0.5, 0.5, 0.2136], ["Si", 0.6667, 0.8333, 0.2136], ["Si", 0.5, 1.0, 0.2136], ["Si", 0.6667, 0.3333, 0.2136], ["Si", 0.8333, 0.6667, 0.2136], ["Si", 0.8333, 0.1667, 0.2136], ["C", 0.1667, 0.6667, 0.227], ["C", 0.3333, 0.0, 0.227], ["C", 0.1667, 0.1667, 0.227], ["C", 0.3333, 0.5, 0.227], ["C", 0.5, 0.8333, 0.227], ["C", 0.5, 0.3333, 0.227], ["C", 0.6667, 0.6667, 0.227], ["C", 0.8333, 0.0, 0.227], ["C", 0.6667, 0.1667, 0.227], ["C", 0.8333, 0.5, 0.227], ["C", 0.0, 0.8333, 0.227], ["C", 0.0, 0.3333, 0.227], ["H", 0.1667, 0.6667, 0.2497], ["H", 0.3333, 0.0, 0.2497], ["H", 0.1667, 0.1667, 0.2497], ["H", 0.3333, 0.5, 0.2497], ["H", 0.5, 0.8333, 0.2497], ["H", 0.5, 0.3333, 0.2497], ["H", 0.6667, 0.6667, 0.2497], ["H", 0.8333, 0.0, 0.2497], ["H", 0.6667, 0.1667, 0.2497], ["H", 0.8333, 0.5, 0.2497], ["H", 0.0, 0.8333, 0.2497], ["H", 0.0, 0.3333, 0.2497], ["O", 0.1652, 0.3597, 0.6167], ["O", 0.3576, 0.1967, 0.616], ["O", 0.0365, 0.4885, 0.8692], ["P", 0.0984, 0.8098, 0.7646], ["O", 0.0076, 0.3061, 0.9165], ["Ta", 0.0712, 0.305, 0.7519], ["O", 0.1031, 0.9433, 0.9316], ["O", 0.6755, 0.1524, 0.9215], ["P", 0.6699, 0.1596, 0.9518], ["O", 0.9386, 0.35, 0.7508], ["O", 0.8541, 0.1379, 0.8768], ["O", 0.2484, 0.5399, 0.9032], ["P", 0.6648, 0.6653, 0.9509], ["O", 0.9029, 0.6711, 0.8683], ["P", 0.8342, 0.8384, 0.6301], ["O", 0.6887, 0.8699, 0.7321], ["P", 0.9897, 0.192, 0.8958], ["O", 0.3519, 0.977, 0.9228], ["P", 0.2295, 0.2625, 0.8496], ["O", 0.4766, 0.7425, 0.7649], ["Ta", 0.3047, 0.6804, 0.7407], ["O", 0.912, 0.8723, 0.7199], ["O", 0.3657, 0.2633, 0.8639], ["O", 0.6673, 0.301, 0.6155], ["O", 0.5071, 0.1364, 0.8678], ["O", 0.3068, 0.6402, 0.9641], ["O", 0.4277, 0.1756, 0.818], ["P", 0.0701, 0.9208, 0.7111], ["O", 0.6984, 0.8363, 0.6154], ["O", 0.8069, 0.1651, 0.9671], ["O", 0.229, 0.5023, 0.7582], ["O", 0.1726, 0.7101, 0.6589], ["O", 0.2995, 0.6818, 0.6154], ["Ta", 0.1515, 0.4927, 0.9415], ["P", 0.2476, 0.2268, 0.7198], ["P", 0.5726, 0.898, 0.7515], ["O", 0.0837, 0.6107, 0.9179], ["O", 0.461, 0.8876, 0.7295], ["O", 0.6662, 0.8015, 0.9659], ["P", 0.0724, 0.072, 0.9356], ["O", 0.6738, 0.1613, 0.6601], ["O", 0.3096, 0.1064, 0.9654], ["O", 0.8363, 0.2893, 0.8386], ["O", 0.5128, 0.9111, 0.8872], ["O", 0.4612, 0.5131, 0.6691], ["P", 0.3903, 0.6058, 0.6753], ["P", 0.2397, 0.7673, 0.8409], ["O", 0.2243, 0.4964, 0.6623], ["P", 0.8104, 0.1399, 0.8437], ["O", 0.1519, 0.0762, 0.6999], ["Ta", 0.4415, 0.3439, 0.6481], ["O", 0.6564, 0.0201, 0.7703], ["O", 0.4021, 0.295, 0.7081], ["P", 0.1654, 0.6843, 0.6274], ["P", 0.5106, 0.2391, 0.6921], ["O", 0.8787, 0.0729, 0.8269], ["O", 0.3653, 0.6078, 0.7075], ["P", 0.1468, 0.5908, 0.89], ["O", 0.9049, 0.5937, 0.8207], ["O", 0.645, 0.0336, 0.8424], ["P", 0.6695, 0.1625, 0.6298], ["O", 0.2361, 0.7385, 0.8747], ["O", 0.1511, 0.118, 0.8335], ["O", 0.2382, 0.2695, 0.6568], ["O", 0.9312, 0.1057, 0.7329], ["P", 0.1408, 0.3353, 0.6508], ["O", 0.3886, 0.912, 0.8396], ["O", 0.1534, 0.6703, 0.7112], ["O", 0.6259, 0.3826, 0.8473], ["O", 0.5685, 0.1851, 0.7134], ["O", 0.8012, 0.6649, 0.9654], ["O", 0.1214, 0.2239, 0.8776], ["O", 0.5313, 0.0289, 0.6152], ["O", 0.1628, 0.8164, 0.6141], ["O", 0.0604, 0.8178, 0.6872], ["P", 0.4824, 0.2402, 0.8456], ["O", 0.1579, 0.3541, 0.9669], ["O", 0.6646, 0.295, 0.9655], ["O", 0.1586, 0.9131, 0.7356], ["O", 0.9495, 0.6962, 0.76], ["O", 0.536, 0.0244, 0.9672], ["O", 0.2004, 0.2124, 0.9309], ["O", 0.6015, 0.3817, 0.674], ["O", 0.9708, 0.9739, 0.6154], ["O", 0.193, 0.8378, 0.9661], ["O", 0.8367, 0.7027, 0.6157], ["O", 0.0538, 0.1938, 0.7863], ["O", 0.1286, 0.8244, 0.8391], ["O", 0.78, 0.4085, 0.8954], ["P", 0.2543, 0.9689, 0.9447], ["Ta", 0.8277, 0.4558, 0.8607], ["O", 0.2212, 0.6535, 0.822], ["O", 0.9496, 0.0469, 0.9134], ["O", 0.5123, 0.483, 0.6159], ["O", 0.2169, 0.7686, 0.7665], ["O", 0.1778, 0.3178, 0.7131], ["P", 0.0603, 0.6637, 0.6868], ["P", 0.8496, 0.9501, 0.7405], ["P", 0.5109, 0.9922, 0.8629], ["O", 0.8023, 0.1637, 0.6141], ["O", 0.9914, 0.0296, 0.9649], ["O", 0.9213, 0.5427, 0.6793], ["O", 0.6649, 0.6675, 0.9204], ["O", 0.2551, 0.3962, 0.8368], ["O", 0.2287, 0.1856, 0.75], ["P", 0.9529, 0.7289, 0.8377], ["O", 0.1202, 0.9309, 0.7865], ["O", 0.9115, 0.8395, 0.8282], ["O", 0.0294, 0.5437, 0.6164], ["O", 0.9896, 0.2535, 0.6585], ["Ta", 0.0122, 0.0205, 0.8026], ["O", 0.4559, 0.7464, 0.6613], ["O", 0.8706, 0.9177, 0.7711], ["O", 0.0063, 0.4944, 0.9657], ["O", 0.8361, 0.84, 0.6606], ["O", 0.4032, 0.1533, 0.6675], ["O", 0.5289, 0.5292, 0.9656]]}, "definitions": "The barrier for holes is the channel's valence edge less the insulator's, and that for electrons is the insulator's conduction edge less the channel's. By our own rule, the glass's valence edge passes over one filled level for every 20 anions, which in oxides usually puts it 0.2 to 0.7 eV under the highest, and with nitrogen can put it further. Its conduction edge passes over up to as many empty levels that are spread over fewer than ten atoms.", "run_times": ["r²SCAN and HSE06 on the channel's crystal (8 atoms): 8 s on 16 vCPUs (Intel Xeon).", "melt, quench and vibrations of the glass with PET-MAD, 6 runs (105 atoms): 1,913 to 1,965 s each on 4 vCPUs (AMD EPYC).", "r²SCAN relaxation of the glass in the DFT code, 6 runs (105 atoms): 298 to 914 s each on 16 vCPUs (AMD EPYC, Intel Xeon).", "levels of the glass in the DFT code, once with HSE06 and twice with dielectric-dependent PBE0, 6 runs (105 atoms): 235 to 437 s each on 16 vCPUs (AMD EPYC, Intel Xeon).", "melt and quench of the insulator on the channel with PET-MAD, 10 runs (285 atoms): 1,349 to 1,845 s each on 16 vCPUs (AMD EPYC).", "r²SCAN relaxation of the stack in the DFT code, 10 runs (381 atoms): 317 to 1,799 s each on 16 vCPUs (Intel Xeon)."]}